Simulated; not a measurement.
{"formula": "Li3AlN2", "space_group": "Ia-3", "property": "Seebeck coefficient against doping and temperature", "of": {"carriers": "electrons"}, "method": {"name": "Boltzmann equation at a constant relaxation time, on r²SCAN's bands with spin–orbit coupling", "program": "The DFT code and BoltzTraP2 26.3.1", "known_error": "In our only tests with gaps over 1 eV in r²SCAN, on three oxides and TiCoSb, whose gaps reach 2.2 eV, it fell short of all 14 measured coefficients, typically by a third."}, "notes": ["BoltzTraP2 interpolated the bands from 108 k-points that symmetry leaves distinct, and misses further points near the edges by about 2 meV.", "Each mass is that of one parabolic band with as many electrons and the same conductivity or Seebeck coefficient.", "While one sign of carrier conducts, the coefficient depends on how the relaxation time changes with energy, and not on its length. The second set of values has scattering in proportion to the density of states, which in doped crystals missed measurements by more, nearly always falling short, and sometimes had the wrong sign.", "The highest power factor is sought among the dopings of 10¹⁷ to 10²¹ per cm³ that give the coefficient the carriers' own sign, and leave the Fermi level within 0.5 eV of the gap.", "Doping only moves the Fermi level in the static crystal's bands, which is crude at 10²¹ per cm³. Phonon drag and polarons are left out, and whether the crystal can be so doped or so heated isn't calculated.", "The remaining notes are on the crystal's structure and ground state.", "The gap in r²SCAN is typically 20 to 30% too narrow, by our tests."], "values": {"net_doping_per_cm3": [1e+18, 1e+19, 1e+20, 1e+21], "seebeck_coefficient_microvolt_per_K": {"300 K": [-468, -275, -108, -27], "600 K": [-562, -365, -180, -53], "900 K": [-616, -419, -227, -76]}, "seebeck_coefficient_with_scattering_by_density_of_states_microvolt_per_K": {"300 K": [-406, -219, -76, -16], "600 K": [-508, -313, -137, -32], "900 K": [-565, -368, -182, -48]}, "conductivity_over_relaxation_time_1e18_per_ohm_m_s": {"300 K": [0.068, 0.68, 6.8, 64], "600 K": [0.067, 0.67, 6.7, 63], "900 K": [0.067, 0.67, 6.6, 63]}, "fermi_level_above_the_conduction_band_bottom_eV": {"300 K": [-0.07, -0.01, 0.09, 0.41], "600 K": [-0.2, -0.08, 0.07, 0.41], "900 K": [-0.35, -0.17, 0.03, 0.4]}, "conductivity_mass_in_electron_masses": {"300 K": [0.41, 0.41, 0.42, 0.44], "600 K": [0.42, 0.42, 0.42, 0.45], "900 K": [0.42, 0.42, 0.43, 0.45]}, "seebeck_mass_in_electron_masses": {"300 K": [0.82, 0.83, 0.86, 0.89], "600 K": [0.85, 0.85, 0.86, 0.89], "900 K": [0.86, 0.86, 0.87, 0.88]}, "highest_power_factor_over_relaxation_time_1e10_W_per_m_K2_s": {"300 K": 8.1, "600 K": 23, "900 K": 42}, "doping_at_that_power_factor_per_cm3": {"300 K": 8e+19, "600 K": 2e+20, "900 K": 4e+20}, "seebeck_coefficient_at_that_power_factor_microvolt_per_K": {"300 K": -125, "600 K": -129, "900 K": -132}, "gap_of_these_bands_eV": 3.57}, "structure": {"cell": {"a": 9.425}, "sites": [["Li", "48e", 0.1112, 0.1515, 0.3757], ["Al", "16c", 0.1154, 0.1154, 0.1154], ["N", "8a", 0, 0, 0], ["N", "24d", 0.217, 0, 0.25]], "relaxed_in": "r²SCAN", "starting_structure": "a measured one from the Crystallography Open Database"}, "ground_state": {"method": "r²SCAN", "program": "dft", "energy_above_hull_meV_per_atom": 0, "magnetic_order": "none"}, "notes_on_the_results": {"notes": ["The bands have a gap of 3.57 eV, against a gap of 3.57 eV without spin–orbit coupling.", "Within 0.3 eV of their bottom, the conduction bands have minima at Γ (one valley, shared by 2 bands) and at Γ (one valley, 0.02 eV higher)."]}, "run_times": {"this_property": ["r²SCAN+SOC single point with band energies, 3 runs (48 atoms, 3×3×3 k-mesh): from 16 s (bands at 11 k-points) to 50 s (bands at 75 k-points) on 16 vCPUs (AMD EPYC), summing to 1.9 min.", "BoltzTraP2, band interpolation and Boltzmann transport (48 atoms, 24 bands, 108 irreducible k-points): 5 s on 4 vCPUs (Intel Xeon).", "BoltzTraP2, band interpolation and search for valleys (48 atoms, 24 bands, 108 irreducible k-points): 2 s on 4 vCPUs (Intel Xeon).", "Together these used 30 vCPU-minutes."]}}